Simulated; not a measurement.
{"formula": "Y2CoSi2", "space_group": "C2/m", "property": "magnetocrystalline anisotropy and orbital moments", "method": {"name": "r²SCAN with spin–orbit coupling, in the projected form, by second variation, summed by tetrahedra", "program": "dft", "known_error": "On 20 ferromagnetic metals in our tests, given their measured structures and orders, it had the measured easy direction for 16 and the anisotropy constant within a factor of two for 10, but another order can reverse its sign. r²SCAN has no unique form for spins that can tilt. On 60 random magnets with small cells, in the DFT code but with smearing, older PAW data and coarser k-meshes, the spin–orbit part in its multicollinear form, which we trust less, differed from the projected form's by a median of 21%, and had the other sign for 6. In the projected form, second variation came within 10% of self-consistent runs for 56 of the 58 of those that had both."}, "notes": ["The anisotropy is for 0 K, and includes the dipolar energy. We haven't tested the orbital moments against measurements.", "An element's sites are numbered as they come in the structure.", "The remaining notes are on the crystal's structure and ground state.", "r²SCAN puts the magnetic metals Cr, Fe and Co too low in energy beside many of their compounds, so one that has been made can seem unstable, most of all where that element is among its competing phases.", "r²SCAN can give a metal moments that are too large, or that the real one lacks, and can choose the wrong order."], "structure": {"cell": {"a": 10.43, "b": 4.149, "c": 9.994, "beta": 119.15}, "sites": [["Y", "4i", 0.001, 0, 0.328], ["Y", "4i", 0.1878, 0, 0.1027], ["Co", "4i", 0.2721, 0, 0.6259], ["Si", "4i", 0.3448, 0, 0.4349], ["Si", "4i", 0.4988, 0, 0.1263]], "relaxed_in": "r²SCAN", "starting_structure": "a calculated one from the Materials Project"}, "values": {"anisotropy_constant_MJ_per_m3": 0.24, "anisotropy_energy_meV_per_magnetic_atom": 0.14, "easy_axis": "[1 0 −0.22]", "hard_axis": "b", "direction_is_clear_of_the_k_point_error": true, "spin_magnetisation_T": 0.17, "orbital_moments_μB": {"spins along [1 0 −0.22]": {"Y1": 0.003, "Y2": 0.006, "Co": 0.055}, "spins along [0.61 0 1]": {"Y1": 0.003, "Y2": -0.005, "Co": 0.044}}}, "ground_state": {"method": "r²SCAN", "program": "dft", "energy_above_hull_meV_per_atom": 18, "magnetic_order": "ferromagnetic"}, "notes_on_the_results": {"notes": ["Spin–orbit coupling is added to the collinear state by second variation. In r²SCAN the spin moments within atomic spheres are Y2 0.13, Co 0.96 μB.", "The easiest direction is [1 0 −0.22]. Spins along [0.61 0 1] cost 0.139 meV per magnetic atom more, and along b, the hardest, 0.202. The barrier between the first two is K = 0.236 MJ/m³, to within about 0.016 from the k-points and how they are summed.", "In meV per magnetic atom, the energy along [0.61 0 1] less that along [1 0 −0.22] is made of +0.126 from spin–orbit coupling in second variation with smearing, +0.014 from removing the smearing and −0.001 from the dipolar fields between the atoms (without a sample's shape). Half the change in each element's spin–orbit energy is Y +0.020, Co +0.110, Si −0.006. That splits what two elements cause together equally between them, and would add up to the first part if second order were exact.", "Orbital moments are means over a site's atoms, projected on orthogonalised (Löwdin) atomic orbitals, in second variation, and positive where parallel to the atom's spin.", "The anisotropy field 2|K|/M would be 3.57 T and the hardness 3.28, but no field, magnetic hardness or energy product is given as a value where μ₀M is under 0.2 T.", "The dipolar part is summed over the spin density of the run without spin–orbit coupling. It leaves out each atom's field on itself, taking an atom to be all the points that lie nearest to it.", "In its projected form, r²SCAN sees the spin density only along the direction that is being tested, so a tilt of the spins away from that direction has no exchange field.", "The finest k-mesh has 1,800 points. The directions' energies are summed on it by tetrahedra, which have no smearing but converge more slowly with the k-mesh. The density, the spin and orbital moments and the elements' shares have a Gaussian smearing of 0.1 eV. The PAW data and the cutoff, of 561 eV, are the defaults of the DFT code."]}, "run_times": {"this_property": ["r²SCAN single point (10 atoms, 225 k-points, spin-polarised): 40 s on 4 vCPUs (Intel Xeon).", "NumPy and SciPy, dipolar sum over the spin density: 8 s on 4 vCPUs (Intel Xeon).", "r²SCAN single point with force-theorem magnetic anisotropy, continued from the converged state (10 atoms, 225 k-points, 1,800-point k-mesh for the non-self-consistent bands, spin-polarised): 4.7 min on 4 vCPUs (Intel Xeon).", "Together these used 22 vCPU-minutes."]}}